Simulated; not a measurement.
{"step": "SiH3N(CH3)2* → N(CH3)2* + SiH3*", "covered_by": "CO*, 4 in the cell, or 3.0 a nm²", "face": "Mo₃Si(110)", "about": "Part of a network of reactions for the thermal atomic layer deposition of Mo3Si on itself. The slab was cut from the crystal at rev-vdW-DF2's lattice (a = 4.891 Å), and is 6.7 Å thick, with its lowest 44% of atoms held and Si outermost. In rev-vdW-DF2 it had the lowest surface energy of 15 endings of 5 low-index faces that aren't polar, each in its smallest cell, at chemical potentials midway between those of the film's equilibria with its two neighbouring solids. In rev-vdW-DF2's tests of this slab with Cl, CO and an adatom, a finer k-mesh than the energies' moved an energy of adsorption by up to 0.008 eV (0.5%), a wider cell (where the site was the same) by 0.005 eV (0.3%), and more held layers by 0.05 eV (3.1%), where the percentages are of those energies' mean size.", "method": "Plane-wave PAW DFT in our DFT code. rev-vdW-DF2 made the structures and vibrations, from starts that learned potentials proposed, and r²SCAN+rVV10, optB88-vdW and RPBE are single points on those structures. optB88-vdW is close kin to rev-vdW-DF2, so their agreement shows little. RPBE has no dispersion, so it binds large fragments too weakly, to the slab and to each other. A star marks what is adsorbed. Energies are electronic, with no zero-point energy unless they say so. PET-MAD ran with D3 dispersion. The slab is Mo48Si24, with its lowest 32 atoms held, in a cell of 1.35 nm² by 22.5 Å, with a dipole correction. Its k-mesh is 2×2 shifted for structures and 3×3 shifted for energies, which are extrapolated from a Gaussian smearing of 0.2 eV. Each energy had a search for lower electronic states. rev-vdW-DF2's also tested for a magnet, and the other methods have spin only where it found one. In a bond or a structure the slab's atoms are marked (s) and the layer's (l), and z is from the slab's highest atom under the layer alone. Atoms count as bonded within 1.22 times the sum of their covalent radii plus 0.1 Å, and hollows of different stacking aren't told apart. Wavenumbers are with the slab held still, so by the reduced mass the stretch of a bond to one of its atoms is too low, by up to about half where that atom is much the lighter. The layer is held still too, so the stretch of a heavy atom's bond to one of its light atoms can be several times too low. The layer's copies are spectators, and whatever the equation names is added to them. Every structure has that same count, which stay whole on the slab but are arranged anew, and its energy is taken against the layer alone, as its own search arranged it, which needn't be the lowest way. What is added can squeeze the spectators into the rest of a small cell, which can cost more than on a wide face at this coverage. Only a metal atom that is added, bare or in a complex, may bond to spectators, and not if one of its ligands is their like. Any other bond to one counts as another species, and so as another step. Whether such a layer would form, or last at a process's temperature, isn't tested here. Each reactant and product is at its lowest found, in a cell of its own with the whole layer. But SiH3N(CH3)2* was sought by landing the free molecule, so a lower form may lie behind a barrier. A path may pass through such a form, and the values still count from the given one.", "the_layer_alone_in_rev-vdW-DF2": {"copies_by_their_bonds": {"C to 1 Mo": 4}}, "search": "The learned potential PET-MAD began 18 scans and 40 guesses with the bonds half made, tried tops in 80 further arrangements of the spectators, and refined the lowest. DFT tried 3 of its lowest paths, and a lower one may exist. Moves between sites, of the spectators too, are taken to be faster than the step.", "known_errors": ["Against 15 barriers of small molecules on Ru, Rh, Ir and NiAl, derived from measurements (three are those of functionals that match molecular beams, one of them RPBE), the mean absolute error was 0.41 eV (46% of the mean size) in rev-vdW-DF2, 0.50 (55%) in r²SCAN+rVV10, 0.35 (39%) in optB88-vdW and 0.16 (18%) in RPBE. On average rev-vdW-DF2 put the 7 from the gas 0.56 eV (77%) too low, the 5 splittings on the surface 0.29 eV (31%) too low and the 3 recombinations 0.28 eV (22%) too high. In rev-vdW-DF2, 29 differences between them of over 0.2 eV (0.87 on average) were 58% off, and 86% had the right sign. So rev-vdW-DF2 missed our pass mark (0.2 eV and 25%, with differences under 50% off and 85% right in sign). RPBE met it. Trends between faces are barely tested. No measured case had a halogen, a precursor or a large ligand, or was on Mo or a silicide.", "That check is of clean faces. Among spectators only two values were checked, water's binding among O on Ru and CO's barrier to burning among O on Rh (with 0.44 of a layer, against the measured 0.5), and the mean absolute error was 0.18 eV (20% of the mean size) in rev-vdW-DF2, 0.33 (37%) in r²SCAN+rVV10, 0.18 (21%) in optB88-vdW and 0.27 (30%) in RPBE. These are too few for a pass.", "A lower arrangement may exist. A fragment that is no step's reactant has seldom had such a start.", "Of 161 random states and tops on covered faces, a search twice as long from another seed found one lower by over 0.1 eV for 29 (18%), by 1.12 eV at most, and only a higher one for 25. It found one for 1 of the 2 that had none.", "In 14 random cases with no spin in the narrower cells, VASP's r²SCAN+rVV10 gave the saddles' heights over their two ends within 0.008 eV of this program's on average (1.0% of their mean size), and 0.04 eV at worst."], "outcome": "The top is a saddle that was converged on DFT's forces, with a negative curvature along its mode. DFT relaxations from its two sides gave the structures before and after it. Those could stop at 0.05 eV/Å, so either may be a shelf and no true minimum.", "top_above_the_reactants_eV": {"covered": {"rev-vdW-DF2": 1.54, "r²SCAN+rVV10": 1.71, "optB88-vdW": 1.49, "RPBE": 1.6, "range": "0.22 eV, 14% of their mean size (0.22 eV without RPBE)"}, "clean": {"rev-vdW-DF2": 1.54, "r²SCAN+rVV10": 1.66, "optB88-vdW": 1.52, "RPBE": 1.6}}, "top_above_the_free_molecule_eV": {"covered": {"rev-vdW-DF2": -0.76, "r²SCAN+rVV10": -0.78, "optB88-vdW": -0.66, "RPBE": 0.57, "range": "1.35 eV, 195% of their mean size (0.12 eV without RPBE)", "signs": "differ, but only by RPBE's"}, "clean": {"rev-vdW-DF2": -0.73, "r²SCAN+rVV10": -0.8, "optB88-vdW": -0.57, "RPBE": 0.49}}, "rise_of_the_top_from_the_clean_face_eV": {"rev-vdW-DF2": -0.03, "r²SCAN+rVV10": 0.03, "optB88-vdW": -0.09, "RPBE": 0.08, "range": "0.17 eV, of values near zero (0.12 eV without RPBE)", "signs": "differ, but only by RPBE's"}, "entrance": "PET-MAD pressed the molecule through the layer onto the slab and lifted it off in several ways, and DFT relaxed only the highest point of the lowest one or two, with the height of its centre held and springs that keep its bonds from stretching far, which can raise it. A point whose layer then moved by over 0.8 Å is passed over, so the easiest way in may be lower. It lay 2.9 Å from the slab, and at -0.41 eV against the free molecule in rev-vdW-DF2. So no clear barrier over the gas was seen, but the potential may hide one further in.", "rates": {"about": "By transition-state theory, at kT/h over the highest in free energy of the top and the two sides, with no tunnelling, diffusion or count of equivalent paths. Where two fragments meet, a constant is per site, and is to be multiplied by both coverages. The adsorbate's atoms vibrate harmonically on a rigid slab, with imaginary modes and those under 50 cm⁻¹ raised to that, which understates the entropy of what is loosely bound. They leave out the layer's own vibrations and the entropy of its arrangements. The products apart have no energy here, so no rise to them is counted.", "°C": [200, 300, 400], "forward": {"rev-vdW-DF2_zero_point_change_to_the_top_eV": -0.04, "rev-vdW-DF2_prefactor_over_the_top_at_300_°C_per_s": "1.4e+13", "log10_rate_constant_per_s": {"rev-vdW-DF2": [-2.8, 0.0, 2.0], "r²SCAN+rVV10": [-4.7, -1.5, 0.7], "optB88-vdW": [-2.3, 0.4, 2.4], "RPBE": [-3.5, -0.5, 1.6], "range": [2.4, 1.9, 1.7], "range_without_RPBE": [2.4, 1.9, 1.7]}}, "from_the_gas": {"about": "Of an ideal gas that is trapped at every collision, and then either leaves or takes this step, on 15 sites a nm². It assumes a free way to where the path begins, which may be a ready hole in the layer, so the real chance may be orders of magnitude lower.", "collisions_per_site_and_s_at_10_Pa": [9300.0, 8500.0, 7800.0], "log10_chance_per_collision_if_the_way_in_is_free": {"rev-vdW-DF2": [0.0, -0.1, -0.5], "r²SCAN+rVV10": [0.0, -0.1, -0.4], "optB88-vdW": [-0.1, -0.5, -1.1], "RPBE": [-12.3, -11.2, -10.3], "range": [12.3, 11.1, 9.9], "range_without_RPBE": [0.1, 0.4, 0.7]}}}, "in_rev-vdW-DF2": {"apart": {"SiH3N(CH3)2*": "N to 1 Si; Si to 2 Mo and 2 Si; H to 1 Mo (×2)", "SiH3*": "Si to 2 Mo and 2 Si; H to 1 Mo (×2)"}, "along_the_path": {"before": {"eV_against_the_top_on_the_structures_mesh": -0.94, "parting_N5–Si10_Å": 1.86, "bonded": "N to 1 Mo; Si to 2 Mo and 2 Si; H to 1 Mo"}, "top": {"eV_against_the_top_on_the_structures_mesh": 0.0, "parting_N5–Si10_Å": 2.35, "bonded": "N to 1 Mo and 1 Si; Si to 2 Mo and 2 Si; H to 1 Mo"}, "after": {"eV_against_the_top_on_the_structures_mesh": -0.77, "parting_N5–Si10_Å": 3.19, "bonded": "N to 1 Mo and 1 Si; Si to 2 Mo and 2 Si; H to 1 Mo"}}, "at_the_top": {"bonds_to_the_slab_Å": {"N5–Si(s)": [2.34], "N5–Mo(s)": [2.35], "Si10–Mo(s)": [2.6, 2.71], "Si10–Si(s)": [2.7, 2.79], "H13–Mo(s)": [1.85]}, "own_bonds_Å": {"C1–N5": 1.48, "N5–C6": 1.48, "N5–Si10": 2.35, "Si10–H11": 1.5, "Si10–H12": 1.5, "Si10–H13": 1.68}, "bader_charge_e": -0.47, "bader_charges_e": {"C1": 0.3, "N5": -1.15, "C6": 0.3, "Si10": 1.8}, "work_function_eV": {"the_layer_alone": 5.27, "with_it": 4.85}, "wavenumbers_cm-1": "322i 96 118 142 155 206 230 256 279 291 326 447 475 582 721 792 862 927 1002 1063 1098 1103 1181 1274 1378 1397 1409 1426 1431 1443 1466 2075 2089 2896 2914 2959 2967 2979 3023", "to_the_nearest_spectators_Å": ["H8–O(l) 2.87", "H7–C(l) 3.61", "Si10–C(l) 3.80"], "structure_Å": "C1 0.00 0.00 2.62; H2 -0.32 0.48 3.56; H3 0.78 0.62 2.15; H4 0.45 -0.98 2.87; N5 -1.15 -0.17 1.71; C6 -2.18 -1.00 2.37; H7 -3.10 -1.01 1.78; H8 -1.82 -2.04 2.48; H9 -2.40 -0.61 3.37; Si10 -1.98 2.03 1.68; H11 -0.85 2.46 2.58; H12 -3.10 1.66 2.61; H13 -2.56 3.57 1.38; Mo(s) -1.66 0.59 -0.46; Si(s) -0.05 -1.37 0.02; Mo(s) -2.46 3.61 -0.46; Si(s) -4.07 1.37 -0.04; Si(s) -0.03 2.71 -0.06; O(l) -2.48 -4.83 2.74; C(l) -6.56 -2.02 1.59; C(l) -5.54 3.37 1.59"}}, "run_times": ["a search for a fragment's layers with the learned potential PET-MAD (112 atoms): 2,717 s on 16 vCPUs (AMD EPYC).", "anneals by molecular dynamics, and relaxations with a learned potential, and not DFT (80 atoms): 145 s on one shared H100.", "relaxations with a learned potential, and not DFT (80 atoms): 2 s on one shared H100.", "rev-vdW-DF2 relaxation of a slab in our DFT code, 4 runs (80 atoms): 59 to 157 s each on 16 vCPUs (AMD EPYC).", "rev-vdW-DF2 single point on a slab in our DFT code, with a search for lower electronic states, 3 runs (80 to 93 atoms): 21 to 789 s each on 16 vCPUs (AMD EPYC, Intel Xeon).", "a search for a fragment's poses with the learned potential PET-MAD (85 atoms): 787 s on 16 vCPUs (AMD EPYC).", "a search for a step's saddles with the learned potential PET-MAD, 2 runs (85 to 93 atoms): 1,164 to 3,010 s each on 16 vCPUs (AMD EPYC, Intel Xeon).", "a search for a fragment's poses among spectators with the learned potential PET-MAD (93 atoms): 1,212 s on 16 vCPUs (Intel Xeon).", "rev-vdW-DF2 search for a saddle and its ends in our DFT code, with the learned potential PET-MAD choosing the steps (93 atoms): 798 s on 16 vCPUs (AMD EPYC).", "r²SCAN+rVV10 single point on a slab in our DFT code, with a search for lower electronic states, 2 runs (80 to 93 atoms): 155 to 187 s each on 16 vCPUs (AMD EPYC).", "optB88-vdW single point on a slab in our DFT code, with a search for lower electronic states, 2 runs (80 to 93 atoms): 52 to 62 s each on 16 vCPUs (AMD EPYC).", "RPBE single point on a slab in our DFT code, with a search for lower electronic states, 2 runs (80 to 93 atoms): 64 to 114 s each on 16 vCPUs (AMD EPYC, Intel Xeon).", "rev-vdW-DF2 force constants of an adsorbate by finite differences in our DFT code, 3 runs (93 atoms): 586 to 813 s each on 16 vCPUs (Intel Xeon)."]}